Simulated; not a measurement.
{"formula": "BiCo(PO4)2", "space_group": "P-3m1", "property": "band gap and magnetic moments under pressure", "method": {"name": "r²SCAN+U (U = 2.3 eV on Co), from cells of slightly less and more volume with the shape and atoms relaxed, at 0 K", "program": "dft", "known_error": "In our tests of r²SCAN on nine mostly stiff crystals without moments, the gap's dE/d ln V was on average 1.0 eV from the measured one and its dE/dP 7 meV per GPa, though a soft crystal's error per GPa can be many times that, and those tests say nothing of a magnet's slopes."}, "notes": ["The slopes leave out spin–orbit coupling, which can change them.", "The remaining notes are on the crystal's structure and ground state.", "In our tests on oxides, the gap in r²SCAN with a U missed measured ones by 0.5 eV on average, and was about as often too wide as too narrow.", "r²SCAN+U can choose the wrong magnetic order, or give one to a crystal that really has none."], "caution": "Some of these results are doubtful; see the notes after them.", "values": {"gap_slope_with_pressure_meV_per_GPa": null, "gap_slope_with_log_volume_eV": null, "least_direct_gap_slope_with_log_volume_eV": null, "log_moment_slope_with_log_volume": null, "hydrostatic_bulk_modulus_GPa": null}, "structure": {"cell": {"a": 5.119, "c": 6.54}, "sites": [["Bi", "1a", 0, 0, 0], ["Co", "1b", 0, 0, 0.5], ["P", "2d", "1/3", "2/3", 0.23], ["O", "2d", "1/3", "2/3", 0.9971], ["O", "6i", 0.1687, 0.8313, 0.3046]], "relaxed_in": "r²SCAN+U (U = 2.3 eV on Co)", "starting_structure": "a calculated one from the Alexandria database"}, "ground_state": {"method": "r²SCAN+U", "program": "dft", "energy_above_hull_meV_per_atom": 103, "band_gap_eV": 1.09, "band_gap_with_spin_orbit_eV": 1.06, "magnetic_order": "antiferromagnetic", "kind_of_order_is_decided_in_this_method": false}, "notes_on_the_results": {"notes": ["Under pressure the cell's shape doesn't follow smoothly, so the numbers that follow may be far off, and don't count as results. With 2% less and more volume (steps of 0.02 in ln V), and the shape and atoms relaxed, in the same magnetic order, the pressure changes by +2.90 and −2.27 GPa, which is a bulk modulus of 129 GPa. Each 1% of volume changes a by 0.27% and c by 0.46%. The r²SCAN+U gap changes by +111 meV when squeezed and by −184 meV when stretched. Those make no single slope. The squeezed side alone gives a dE/d ln V of −5.55 eV and the stretched side −9.18, and neither counts as a result. The least direct gap changes by +127 meV when squeezed and by −191 meV when stretched. Those make no single slope. The squeezed side alone gives a dE/d ln V of −6.33 eV and the stretched side −9.53, and neither counts as a result. The integral of the spin density's size, which is 0.33 μB per atom, changes by −0.30% when squeezed and by +0.50% when stretched, so d ln m/d ln V is 0.20.", "Its elastic constants didn't settle whether the structure is mechanically stable, and these results are for it with its symmetry kept."]}, "run_times": {"this_property": ["r²SCAN+U relaxation in a fixed cell, 9 runs (24 atoms, 120 k-points, spin-polarised): from 27 s (5 steps) to 2.1 min (9 steps) on 16 vCPUs, summing to 11 min.", "r²SCAN+U single point with band energies, 3 runs (24 atoms, 120 k-points, bands at 59 k-points, spin-polarised): 25 to 57 s each on 16 vCPUs, summing to 2.3 min.", "Together these used 3.5 vCPU-hours."]}}